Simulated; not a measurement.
{"formula": "LaPd6Ga4", "space_group": "P-6m2", "property": "Bader charges", "method": {"name": "r²SCAN, with Bader's analysis of the density", "program": "our DFT code", "known_error": "In our tests on over 100 crystals, our DFT code's and VASP's mean charges of an element differed by 0.01 e in the median, and by about 0.3 e at most, in perchlorates, where our DFT code's match a calculation with all the electrons."}, "notes": ["Sites are numbered by element in the order of the structure's list, and are given only where an element's atoms differ by 0.05 e or more.", "A Bader charge is not an oxidation state: in a salt it's usually smaller, and in an alloy it also counts how the atoms share the space.", "Our own script averages the atoms' charges, and gives any maximum of the density on a bond between two like atoms of a non-metal or metalloid to those atoms.", "Electrons between the atoms, as in an electride, count as an atom's unless the density has a maximum there."], "structure": {"cell": {"a": 7.299, "c": 3.975}, "sites": [["La", "1a", 0, 0, 0], ["Pd", "3j", 0.5334, 0.4666, 0], ["Pd", "3k", 0.2009, 0.7991, 0.5], ["Ga", "1c", "1/3", "2/3", 0], ["Ga", "3k", 0.7978, 0.2022, 0.5]], "relaxed_in": "r²SCAN", "starting_structure": "a calculated one from the Alexandria database"}, "values": {"mean_charges_e": {"La": 1.61, "Pd": -0.52, "Ga": 0.38}, "charges_of_unlike_sites_e": {"Pd1": -0.48, "Pd2": -0.57, "Ga1": 0.59, "Ga2": 0.32}, "mean_basin_volumes_Å3": {"La": 21.2, "Pd": 18.2, "Ga": 13.2}}, "ground_state": {"method": "r²SCAN", "program": "our DFT code", "energy_above_hull_meV_per_atom": 0, "magnetic_order": "none"}, "run_times": {"this_property": ["Our DFT code, r²SCAN single point with Bader charges (11 atoms, 637 k-points): 46 s on 4 vCPUs (AMD EPYC)."]}}